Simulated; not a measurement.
{"formula": "RhHg2", "space_group": "P4/mmm", "property": "orbital make-up of the electronic states", "method": {"name": "r²SCAN, with Löwdin's projections of the states", "program": "our DFT code", "known_error": "In our tests on 61 crystals, our DFT code and VASP agreed within 0.05 eV on a centre and 1 point on a share nine times in ten, but another choice of orbitals often changes a share by 10 to 60% of itself, and typically moves a centre by 0.1 eV, or by 0.3 for an early metal's d and 0.7 for a metal's p."}, "notes": ["Our DFT code projects the states on free atoms' orbitals, made orthogonal by Löwdin's method, and our own script averages over energy, so counts and shares are approximate.", "A shell's centre is the mean energy of the middle 80% of its filled states, over all its element's atoms, and its marks are the means around their 10% and 90% points. Its count includes its share of the bonds, so a formally empty shell has one too.", "Energies are from the Fermi level, and states are counted down to −12 eV, or −17 for Hg 5d. A shell may have gaps between its marks, so its centre is a mean and needn't be a level. Weight in a distant band can pull a mark far out, and the centre too.", "Densities of states are of both spins, and are converged to about 5%, except beside narrow peaks and in dips. Those at the Fermi level are averaged over about 0.1 eV, so beside a steep edge they take in its tail.", "The rest of the states lies in shells that aren't named, such as most elements' outer s, or in no orbital, as between the atoms. Most metals' empty p shells aren't projected on, so their neighbours' counts and shares take in part of that weight.", "These states are calculated without spin–orbit coupling, which would split Hg 5d."], "structure": {"cell": {"a": 4.585, "c": 3.03}, "sites": [["Rh", "1a", 0, 0, 0], ["Hg", "2e", 0, 0.5, 0.5]], "relaxed_in": "r²SCAN", "starting_structure": "a measured one from the Crystallography Open Database"}, "values": {"filled_shells": {"Rh 4d": {"electrons_per_atom": 8.7, "centre_eV": -1.78, "lower_mark_eV": -4.5, "upper_mark_eV": -0.7}, "Hg 5d": {"electrons_per_atom": 9.9, "centre_eV": -7.27, "lower_mark_eV": -8.0, "upper_mark_eV": -6.1}}, "states_at_the_fermi_level_per_eV_per_atom": 0.31, "mean_states_per_eV_per_atom_in_ranges_from_the_fermi_level": {"−1.5 to 0 eV": 1.03, "−0.3 to 0 eV": 0.37, "0 to 0.3 eV": 0.3, "0 to 1.5 eV": 0.35}, "shares_at_the_fermi_level_percent": {"Rh 4d": 57, "Hg 5d": 5, "the rest": 38}, "states_at_the_fermi_level_per_eV_per_atom_of_its_element": {"Rh 4d": 0.53, "Hg 5d": 0.022}}, "ground_state": {"method": "r²SCAN", "program": "our DFT code", "energy_above_hull_meV_per_atom": 9, "magnetic_order": "none"}, "notes_on_the_results": {"notes": ["Within 1.5 eV of the Fermi level the density of states, per eV and atom and averaged over about 0.1 eV, is highest (2.50) at −1.30 eV. It stays above half of that from −1.83 to −1.07 eV, which reaches beyond those 1.5 eV. Within 1.5 eV of the Fermi level it is lowest (0.30) at +0.10 eV."]}, "run_times": {"this_property": ["Our DFT code, r²SCAN single point with density of states (3 atoms, 768 k-points, 4,312-point k-mesh for the density of states): 16 s on 4 vCPUs (AMD EPYC)."]}}